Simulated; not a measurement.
{"formula": "CaMnRhGe2", "space_group": "I-4m2", "property": "relaxed structure and formation energy", "method": {"name": "r²SCAN", "program": "dft", "known_error": "On magnetic metals in our tests, it missed measured formation enthalpies by 0.08 eV per atom and volumes by 2% on average. Its competing phases and elements may have used one too. Put on one zero, their energies agreed within 0.13 meV per atom in nine of ten, but about one magnetic run in fifty ended in another state."}, "notes": ["A learned potential took the relaxation's first steps, and DFT finished it. No distortion of lower symmetry was looked for, except any that an order of spins or orbitals brings, so the crystal may be unstable against one.", "The hull is built from a list of measured and predicted phases of these elements, in the same method. Most of those were relaxed by a learned potential and then loosely by DFT, which in a few left the potential's cell as it was.", "In our tests the cohesive energies of 22 transition metals missed by 0.4 eV per atom on average, and a compound carries its elements' errors in proportion.", "The states at the Fermi level are averaged over about 0.1 eV.", "The formation energy is relative to fcc Ca, antiferromagnetic δ-Mn (lower in r²SCAN than its usual form), fcc Rh and diamond Ge.", "Our list of phases has no other structure of this formula, so none was compared.", "r²SCAN can give a metal moments that are too large, or that the real one lacks, and can choose the wrong order."], "caution": "Some of these results are doubtful; see the notes after them.", "values": {"formation_energy_eV_per_atom": -0.66, "energy_above_hull_meV_per_atom": 32, "cohesive_energy_eV_per_atom": 4.36, "band_gap_eV": 0.0, "states_at_fermi_level_per_eV_per_atom": 0.45, "unenhanced_sommerfeld_coefficient_mJ_per_K2_per_mol_of_atoms": 1.06, "density_g_per_cm3": 6.34, "volume_Å3_per_atom": 17.98, "magnetic_order": "antiferromagnetic", "kind_of_order_is_decided_in_this_method": true, "net_moment_μB_per_formula_unit": 0.0, "dimensions_of_bonding": 3, "is_polar": false, "nearest_neighbours_Å": {"Mn–Ge": 2.49, "Rh–Ge": 2.49, "Ca–Ge": 3.15}, "neighbours": {"Ca": "8 Ge at 3.15 Å, 4 Mn at 3.39 Å and 4 Rh at 3.39 Å", "Mn": "4 Ge at 2.49 Å, 4 Rh at 2.88 Å and 4 Ca at 3.39 Å", "Rh": "4 Ge at 2.49 Å, 4 Mn at 2.88 Å and 4 Ca at 3.39 Å", "Ge": "2 Mn at 2.49 Å, 2 Rh at 2.49 Å, 1 Ge at 2.57 Å and 4 Ca at 3.15 Å"}, "lowest_mixture_of_other_formulas": [{"formula": "CaMn2Ge2", "space_group": "I4/mmm", "share_of_atoms": 0.5, "formation_energy_eV_per_atom": -0.516, "structure_is_from": "the Materials Project"}, {"formula": "CaRh2Ge2", "space_group": "I4/mmm", "share_of_atoms": 0.5, "formation_energy_eV_per_atom": -0.867, "structure_is_from": "the Materials Project"}], "energy_above_that_mixture_meV_per_atom": 32}, "structure": {"cell": {"a": 4.07, "c": 10.859}, "sites": [["Ca", "2a", 0, 0, 0], ["Mn", "2c", 0, 0.5, 0.25], ["Rh", "2d", 0, 0.5, 0.75], ["Ge", "4e", 0, 0, 0.3816]], "relaxed_in": "r²SCAN", "before_relaxation": {"source": "a calculated one, made by putting other elements into a structure from the Materials Project or the Crystallography Open Database and relaxing it with the learned potential PET-OMat", "space_group": "I-4m2", "cell": {"a": 4.095, "c": 10.783}, "sites": [["Ca", "2a", 0, 0, 0], ["Mn", "2c", 0, 0.5, 0.25], ["Rh", "2d", 0, 0.5, 0.75], ["Ge", "4e", 0, 0, 0.379]]}}, "notes_on_the_results": {"notes": ["In its magnetic order, a distortion shifts atoms by up to 0.01 Å, which is averaged out in the structure that is given."]}, "run_times": {"relaxation_and_ground_state": ["The learned potential PET-OMat, first guess at the structure, which DFT may not use (5 atoms): 7 s on 4 vCPUs (Intel Xeon).", "r²SCAN single point, 7 runs (spin-polarised): from 9 s (5 atoms, 128 k-points) to 42 s (10 atoms, 256 k-points, light settings) on 4 vCPUs (AMD EPYC), summing to 2.9 min.", "r²SCAN single point, 3 runs (10 atoms, spin-polarised): from 11 s (288 k-points, light settings) to 39 s (576 k-points) on 16 vCPUs (AMD EPYC), summing to 70 s.", "r²SCAN relaxation, 3 runs (spin-polarised): from 10 s (5 atoms, 512 k-points, 5 steps) to 25 s (10 atoms, 240 k-points, 5 steps) on 16 vCPUs (AMD EPYC), summing to 46 s.", "r²SCAN single point with band energies (10 atoms, 576 k-points, bands at 314 k-points, spin-polarised): 66 s on 16 vCPUs (AMD EPYC).", "Together these used 60 vCPU-minutes."]}}